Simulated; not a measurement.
{"formula": "BaPd3Sn", "space_group": "Imma", "property": "relaxed structure and formation energy", "method": {"name": "r²SCAN", "program": "dft", "known_error": "On alloys and other crystals with few anions or none in our tests, it missed measured formation enthalpies by 0.05 eV per atom and volumes by 1.5% on average. Its competing phases and elements may have used any of our builds. Put on one zero, their energies agreed within 0.13 meV per atom in nine of ten, but about one magnetic run in fifty ended in another state."}, "notes": ["A learned potential took the relaxation's first steps, and DFT finished it. No distortion of lower symmetry was looked for, except any that an order of spins or orbitals brings, so the crystal may be unstable against one.", "The values with spin–orbit coupling rest on a further run, with no atom moved. All the others leave it out.", "The hull is built from a list of measured and predicted phases of these elements, in the same method. Most of those were relaxed by a learned potential and then loosely by DFT, which in a few left the potential's cell as it was.", "In our tests the cohesive energies of 22 transition metals missed by 0.4 eV per atom on average, and a compound carries its elements' errors in proportion.", "The states at the Fermi level are averaged over about 0.1 eV.", "A label such as Pd1 counts that element's sites, in the structure's order.", "The formation energy is relative to bcc Ba, fcc Pd (ferromagnetic in r²SCAN, unlike the real metal; the moments lower that metal by about 10 meV per Pd atom) and grey Sn.", "Our list of phases has no other structure of this formula, so none was compared.", "r²SCAN puts grey tin, the reference for Sn, about 0.1 eV per atom too far below white tin, the metal (against the real difference in Mehl et al., arXiv:2010.07168). So a metal's formation energy can be about 0.1 eV too high for each Sn atom, as our fit to measured intermetallics also finds, with a wide scatter. That changes its energy above the hull only where elemental Sn is a competing phase."], "values": {"formation_energy_eV_per_atom": -0.631, "energy_above_hull_meV_per_atom": 35, "cohesive_energy_eV_per_atom": 4.15, "band_gap_eV": 0.0, "states_at_fermi_level_per_eV_per_atom": 0.43, "unenhanced_sommerfeld_coefficient_mJ_per_K2_per_mol_of_atoms": 1.02, "density_g_per_cm3": 7.94, "volume_Å3_per_atom": 24.05, "magnetic_order": "none", "formation_energy_with_spin_orbit_eV_per_atom": -0.627, "band_gap_with_spin_orbit_eV": 0.0, "states_at_fermi_level_with_spin_orbit_per_eV_per_atom": 0.44, "dimensions_of_bonding": 3, "is_polar": false, "nearest_neighbours_Å": {"Pd–Sn": 2.64, "Ba–Pd": 3.31}, "neighbours": {"Ba": "11 Pd at 3.31 to 3.65 Å and 4 Sn at 3.75 Å", "Pd1": "2 Sn at 2.68 Å, 4 Pd at 2.73 Å and 3 Ba (2 at 3.31 and 1 at 3.58 Å) [2 more Pd at 3.47 Å]", "Pd2": "2 Sn at 2.64 Å, 4 Pd (2 at 2.73 and 2 at 2.88 Å) and 4 Ba (2 at 3.51 and 2 at 3.65 Å)", "Sn": "6 Pd (4 at 2.64 and 2 at 2.68 Å) and 4 Ba at 3.75 Å"}, "lowest_mixture_of_other_formulas": [{"formula": "BaPd2Sn", "space_group": "Pmmn", "share_of_atoms": 0.533, "formation_energy_eV_per_atom": -0.755, "structure_is_from": "Alexandria"}, {"formula": "Pd3Sn", "space_group": "Pm-3m", "share_of_atoms": 0.267, "formation_energy_eV_per_atom": -0.5, "structure_is_from": "the Materials Project"}, {"formula": "BaPd2", "space_group": "Fd-3m", "share_of_atoms": 0.2, "formation_energy_eV_per_atom": -0.648, "structure_is_from": "the Materials Project"}], "energy_above_that_mixture_meV_per_atom": 35}, "structure": {"cell": {"a": 5.75, "b": 9.518, "c": 8.79}, "sites": [["Ba", "4e", 0, 0.25, 0.4532], ["Pd", "4e", 0, 0.25, 0.8608], ["Pd", "8g", 0.25, 0.5287, 0.25], ["Sn", "4a", 0, 0, 0]], "relaxed_in": "r²SCAN", "before_relaxation": {"source": "a calculated one from the Alexandria database", "space_group": "Imma", "cell": {"a": 5.819, "b": 9.585, "c": 8.862}, "sites": [["Ba", "4e", 0, 0.25, 0.4564], ["Pd", "4e", 0, 0.25, 0.8578], ["Pd", "8g", 0.25, 0.5262, 0.25], ["Sn", "4a", 0, 0, 0]]}}, "notes_on_the_results": {"notes": ["The relaxed crystal is itself among the listed phases, one from Alexandria.", "No lower state came from starting with parallel spins."]}, "run_times": {"relaxation_and_ground_state": ["The learned potential PET-MAD, first guess at the structure, which DFT may not use (10 atoms): 18 s on 4 vCPUs (AMD EPYC).", "r²SCAN single point, 5 runs (10 atoms): from 10 s (45 k-points, spin-polarised) to 34 s (360 k-points) on 4 vCPUs, summing to 99 s.", "r²SCAN relaxation (10 atoms, 192 k-points, 6 steps): 22 s on 4 vCPUs (Intel Xeon 6975P-C).", "r²SCAN single point with band energies (10 atoms, 180 k-points, bands at 161 k-points): 25 s on 4 vCPUs (AMD EPYC 9R45).", "r²SCAN single point with density of states (10 atoms, 75 k-points, 600-point k-mesh for the density of states): 42 s on 4 vCPUs (Intel Xeon Platinum 8375C).", "r²SCAN+SOC single point with density of states (10 atoms, 75 k-points, 600-point k-mesh for the density of states): 1.9 min on 4 vCPUs (Intel Xeon Platinum 8488C).", "Together these used 21 vCPU-minutes."]}}